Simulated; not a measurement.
{"step": "CH2CH2I* → CH2CHI* + H*", "face": "Ru(0001)", "about": "Part of a network of reactions for the thermal atomic layer deposition of Ru on itself. The slab was cut from the crystal at rev-vdW-DF2's lattice (a = 2.711, c = 4.276 Å), and is 6.4 Å thick, with its lowest 50% of atoms held. In rev-vdW-DF2's tests of this slab with Cl, CO and an adatom, a finer k-mesh than the energies' moved an energy of adsorption by up to 0.01 eV (0.5%), a wider cell (where the site was the same) by 0.01 eV (0.6%), and more held layers by 0.07 eV (3.3%), where the percentages are of those energies' mean size.", "method": "Plane-wave PAW DFT in our DFT code. rev-vdW-DF2 made the structures and vibrations, from starts that learned potentials proposed, and r²SCAN+rVV10, optB88-vdW and RPBE are single points on those structures. optB88-vdW is close kin to rev-vdW-DF2, so their agreement shows little, and RPBE has no dispersion, so it binds large fragments too weakly. A star marks what is adsorbed. Each fragment is alone in its cell on a clean face, where a film that grows is crowded and rough. Energies are electronic, with no zero-point energy unless they say so. The slab is Ru64, with its lowest 32 atoms held, in a cell of 1.02 nm² by 22.5 Å, with a dipole correction. Its k-mesh is 2×2 shifted for structures and 3×3 shifted for energies, which are extrapolated from a Gaussian smearing of 0.2 eV. Each energy had a search for lower electronic states. rev-vdW-DF2's also tested for a magnet, and the other methods have spin only where it found one. Wavenumbers are with the slab held still, so by the reduced mass the stretch of a bond to one of its atoms is too low, by up to about half where that atom is much the lighter. Reactants and products are each at their lowest found, and apart, from runs that aren't among those timed here. Atoms count as bonded within 1.22 times the sum of their covalent radii plus 0.1 Å, and hollows of different stacking aren't told apart.", "search": "The learned potential PET-MAD began 36 scans and 80 guesses with the bonds half made, and refined the lowest. Another learned potential climbed from 32 copies of the lowest tops. DFT tried 4 of the lowest paths, and a lower one may exist. Moves between sites and conformers are taken to be faster than the step. One calculator jumped between all these structures, which is the likely cause of any warning on its trajectory's energy.", "known_errors": ["Against 15 barriers of small molecules on Ru, Rh, Ir and NiAl, derived from measurements (three are those of functionals that match molecular beams, one of them RPBE), the mean absolute error was 0.41 eV (46% of the mean size) in rev-vdW-DF2, 0.50 (55%) in r²SCAN+rVV10, 0.35 (39%) in optB88-vdW and 0.16 (18%) in RPBE. On average rev-vdW-DF2 put the 7 from the gas 0.56 eV (77%) too low, the 5 splittings on the surface 0.29 eV (31%) too low and the 3 recombinations 0.28 eV (22%) too high. In rev-vdW-DF2, 29 differences between them of over 0.2 eV (0.87 on average) were 58% off, and 86% had the right sign. So rev-vdW-DF2 missed our pass mark (0.2 eV and 25%, with differences under 50% off and 85% right in sign). RPBE met it. Trends between faces are barely tested. No measured case had a halogen, a precursor or a large ligand, or was on Mo or a silicide.", "A random 162 steps were searched again on PET-MAD alone, about three times as hard and from another seed. In rev-vdW-DF2 its top was over 0.1 eV lower (about 14% of a typical barrier) in 24, and that much higher in 11. Only 10 of the lower ones were converged saddles that lead to the products, and those were at most 0.5 eV lower.", "As a test of the program alone, VASP made r²SCAN+rVV10 single points on the same structures for 1099 steps of smaller fragments without spin. Its barriers differed from our DFT code's by a mean 0.004 eV (0.6% of their mean size), and by at most 0.03."], "outcome": "On the lowest proposed path DFT couldn't converge this step's saddle, so the barrier is only an estimate, which may be too high or too low. The top is no stationary point: DFT relaxed it with its reacting coordinates held where PET-MAD's path was highest, and with springs on any other bond within the adsorbate that was about to part. ", "in_rev-vdW-DF2": {"apart": {"H*": "H to 3 Ru"}, "along_the_path": {"top": {"eV_against_the_top_on_the_structures_mesh": 0.0, "parting_C4–H5_Å": 1.31, "bonded": "C to 1 Ru (×2); H to 1 Ru; I to 3 Ru"}}, "at_the_top": {"bonds_to_the_slab_Å": {"C1–Ru(s)": [2.18], "C4–Ru(s)": [2.08], "H5–Ru(s)": [1.77], "I7–Ru(s)": [2.66, 2.67, 2.91]}, "own_bonds_Å": {"C1–H2": 1.1, "C1–H3": 1.1, "C1–C4": 1.49, "C4–H5": 1.31, "C4–H6": 1.1, "C4–I7": 2.54}, "bader_charge_e": -0.36, "bader_charges_e": {"C1": -0.17, "H2": 0.02, "H3": 0.03, "C4": -0.25, "H5": -0.01, "H6": 0.05, "I7": -0.03}, "work_function_eV": {"clean": 5.3, "with_it": 4.53}, "d_band_centre_of_the_bonded_atoms_when_clean_eV": -1.46, "largest_move_of_a_slab_atom_Å": 0.14, "wavenumbers_cm-1": "233i 67 69 129 147 231 272 416 493 595 766 905 988 1033 1066 1212 1351 1613 2910 2956 2980", "structure_Å": "C1 0.00 0.00 2.14; H2 -0.96 0.07 2.67; H3 0.70 0.73 2.58; C4 0.59 -1.37 2.12; H5 1.83 -1.29 1.71; H6 0.83 -1.87 3.07; I7 -1.32 -3.05 2.23; Ru(s) -0.21 0.65 0.07; Ru(s) 1.13 -1.70 0.13; Ru(s) -2.94 -4.05 0.03; Ru(s) -0.21 -4.05 0.01; Ru(s) -1.60 -1.68 -0.04"}}, "notes": ["CH2CH2I* has no energy, as it relaxed to C2H4* + I*.", "CH2CHI* has no energy, as it relaxed to CH2CH* + I*."], "run_times": ["a search for a fragment's poses with the learned potential PET-MAD (71 atoms): 662 s on 16 vCPUs (AMD EPYC).", "a search for a step's saddles with the learned potential PET-MAD (71 atoms): 2,753 s on 16 vCPUs (AMD EPYC).", "rev-vdW-DF2 search for a saddle and its ends in our DFT code, with the learned potential PET-MAD choosing the steps (71 atoms): 2,364 s on 16 vCPUs (AMD EPYC).", "rev-vdW-DF2 relaxation of a slab in our DFT code (64 atoms): 29 s on 16 vCPUs (AMD EPYC).", "rev-vdW-DF2 single point on a slab in our DFT code, with a search for lower electronic states, 3 runs (64 to 71 atoms): 16 to 372 s each on 16 vCPUs (AMD EPYC).", "r²SCAN+rVV10 single point on a slab in our DFT code, with a search for lower electronic states, 2 runs (64 to 71 atoms): 130 to 197 s each on 16 vCPUs (AMD EPYC).", "optB88-vdW single point on a slab in our DFT code, with a search for lower electronic states, 2 runs (64 to 71 atoms): 32 to 82 s each on 16 vCPUs (AMD EPYC).", "RPBE single point on a slab in our DFT code, with a search for lower electronic states, 2 runs (64 to 71 atoms): 24 to 50 s each on 16 vCPUs (AMD EPYC).", "searches for saddles and their ends with a learned potential, and not DFT (71 atoms): 26 s on one shared H100.", "rev-vdW-DF2 force constants of an adsorbate by finite differences in our DFT code, 2 runs (71 atoms): 358 to 469 s each on 16 vCPUs (AMD EPYC)."]}